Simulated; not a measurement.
{"formula": "V6FeGe", "space_group": "Pm-3", "property": "magnetocrystalline anisotropy and orbital moments", "method": {"name": "r²SCAN with spin–orbit coupling, by second variation with a local stand-in for r²SCAN's exchange–correlation kernel in the spins' response", "program": "dft", "known_error": "We haven't tested its orbital moments against measurements."}, "notes": ["In the calculated order, spins are opposed in all of the Fe–Fe pairs at 4.69 Å and in none at 6.64 Å. The real crystal's pattern can be another.", "Orbital moments are means over a site's atoms, within atomic spheres, in second variation, and positive where parallel to the atom's spin.", "The finest k-mesh has 216 points, with 119 empty bands and a smearing of 0.1 eV.", "The remaining notes are on the crystal's structure and ground state.", "r²SCAN puts the magnetic metals Cr, Fe and Co too low in energy beside many of their compounds, so one that has been made can seem unstable, most of all where that element is among its competing phases.", "r²SCAN can give a metal moments that are too large, or that the real one lacks, and can choose the wrong order."], "structure": {"cell": {"a": 4.692}, "sites": [["V", "6f", 0.2427, 0, 0.5], ["Fe", "1a", 0, 0, 0], ["Ge", "1b", 0.5, 0.5, 0.5]], "relaxed_in": "r²SCAN", "starting_structure": "a calculated one from the Alexandria database"}, "values": {"anisotropy_constant_MJ_per_m3": null, "orbital_moments_μB": {"spins along a": {"Fe": 0.024}}}, "ground_state": {"method": "r²SCAN", "program": "dft", "energy_above_hull_meV_per_atom": 23, "magnetic_order": "antiferromagnetic"}, "notes_on_the_results": {"notes": ["Spin–orbit coupling is added to the collinear state by second variation. In r²SCAN the spin moments within atomic spheres are Fe ±1.80 μB.", "The crystal and its order are cubic, so to second order in the coupling no direction is favoured. The fourth-order constant that is left isn't calculated. In a metal it is usually some hundredths of a MJ/m³, but can be much more where an atom has a large orbital moment."]}, "run_times": {"this_property": ["r²SCAN single point with force-theorem magnetic anisotropy (16 atoms, 6×6×6 k-mesh, spin-polarised): 31 s on 16 vCPUs (AMD EPYC)."]}}